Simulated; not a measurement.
{"formula": "SrSn5", "space_group": "Immm", "property": "plasma frequency and Fermi velocity", "method": {"name": "r²SCAN", "program": "The DFT code and BoltzTraP2 26.3.1", "known_error": "In our tests on 28 metals, its plasma frequencies missed the measured ones by 13% in the median and were mostly too high, most of all in the magnets Fe and FeSn, at 1.7 and 2.6 times the measured."}, "notes": ["BoltzTraP2 interpolated the bands from 1408 irreducible k-points. The sums over the Fermi surface are at 300 K, without spin–orbit coupling. The plasma frequency is Drude's, unscreened. All electrons are taken to have one mean free path λ, which isn't calculated. Correlations that make electrons heavier are left out.", "The remaining notes are on the crystal's structure and ground state.", "r²SCAN puts grey tin, the reference for Sn, about 0.1 eV per atom too far below white tin, the metal (against the real difference in Mehl et al., arXiv:2010.07168). So a metal's formation energy can be about 0.1 eV too high for each Sn atom, as our fit to measured intermetallics also finds, with a wide scatter. That changes its energy above the hull only where elemental Sn is a competing phase."], "caution": "The crystal's structure or ground state is in some doubt; see the notes after the results.", "structure": {"cell": {"a": 4.521, "b": 7.132, "c": 11.007}, "sites": [["Sr", "2a", 0, 0, 0], ["Sn", "2d", 0.5, 0, 0.5], ["Sn", "8l", 0, 0.2064, 0.3354]], "relaxed_in": "r²SCAN", "starting_structure": "a calculated one from the Alexandria database"}, "values": {"plasma_frequency_eV": 5.98, "rms_fermi_velocity_1e5_m_per_s": 9.94, "resistivity_times_mean_free_path_1e-16_ohm_m2": 15.1, "lowest_plasma_frequency_eV": 3.81, "highest_plasma_frequency_eV": 6.94, "resistivity_times_mean_free_path_along_best_axis_1e-16_ohm_m2": 11.6, "resistivity_times_mean_free_path_along_worst_axis_1e-16_ohm_m2": 29.4}, "ground_state": {"method": "r²SCAN", "program": "dft", "energy_above_hull_meV_per_atom": 70, "magnetic_order": "none"}, "notes_on_the_results": {"notes": ["The plasma frequency is 6.94 eV along c, 6.67 along a and 3.81 along b, with a root mean square of 5.98. On their own k-mesh, these sums have 0.41 states per eV and atom at the Fermi level.", "The resistivity times λ is 11.6 × 10⁻¹⁶ Ω m² along c, 12.6 along a and 29.4 along b, with a harmonic mean of 15.1.", "The remaining notes are on the crystal's structure and ground state.", "Learned potentials relaxed some other structures of this formula and put them higher, and DFT didn't calculate them, so one may still be lower."]}, "run_times": {"this_property": ["r²SCAN single point with band energies (6 atoms, 288 k-points, bands at 98 k-points): 22 s on 4 vCPUs (AMD EPYC).", "r²SCAN single point with band energies, 6 runs (6 atoms, 288 k-points): from 9 s (bands at 200 k-points) to 22 s (bands at 1,408 k-points) on 16 vCPUs (AMD EPYC), summing to 86 s.", "BoltzTraP2, band interpolation and Boltzmann transport, 4 runs (6 atoms): from 11 s (5 bands, 497 irreducible k-points) to 23 s (6 bands, 1,408 irreducible k-points) on 4 vCPUs (AMD EPYC), summing to 60 s.", "Together these used 28 vCPU-minutes."]}}